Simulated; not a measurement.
{"property": "capture of carriers at a defect's level", "host": "α-Al₂O₃", "formula": "Al2O3", "space_group": "R-3c", "defect": "Pd on a site of Al", "symbol": "Pd_Al", "level": "(-2/-3)", "series": ["Capture at the levels of Pd_Al in α-Al₂O₃", "Capture at the (-2/-3) level of Pd_Al in α-Al₂O₃, alone and with a neighbouring defect", "Capture at the (-2/-3) level of defects on a site of Al in α-Al₂O₃", "Capture at the (-2/-3) level of Pd on a cation's site, in several hosts"], "method": "Every value is calculated by DFT, and not measured, in our plane-wave PAW DFT code. Each is under its method's name: the screened hybrid HSE06; DD-r²SCAN, which is r²SCAN with a share of 1/ε∞ = 0.322 of unscreened exact exchange; the middle-range hybrid HISS; or plain r²SCAN, whose gap is too narrow. The cell has 190 sites, on r²SCAN's lattice, with one mean-value k-point and smooth cutoffs centred on 510 eV (HSE06 and HISS) and 540 eV (DD-r²SCAN and r²SCAN). Each charge's start came from a search of many sites, shapes and spins in r²SCAN and HSE06. HSE06 relaxed those starts. To find two states that a downhill path joins, one charge's structure is then given the other charge and relaxed. Each method relaxed both states at those spins, and followed each along the line through the minima, with closed shells kept unpolarised. Lower electronic states were searched for at both minima's structures, and not at the other points. The points take a looser SCF tolerance than the default, which moved a test's energy by under 0.2 meV. Where the carrier leaves its orbital on the defect, the difference of the two curves is extended as a straight line. Levels have Kumagai and Oba's correction (Phys. Rev. B 89, 195205), and count from that method's own band edges. The ions beyond the cell are added, as a second vibration that a point charge displaces, to the relaxation energies, Huang–Rhys factors, light, barriers and cross-sections. Cross-sections follow Alkauskas, Yan and Van de Walle (Phys. Rev. B 90, 075202), on each method's anharmonic curves. All take HSE06's electron–phonon coupling with the bands within 26 meV of the edge, uncorrected for the cell's charge, and a point charge's Sommerfeld factor at HSE06's harmonic mean mass. That analysis is by our own code. There is no spin–orbit coupling, dispersion term, vibrational entropy or narrowing of the gap by vibrations.", "lab_check": {"result": "This kind missed most of the marks that were set before it was compared with measurements. Only its levels passed. The figures are HSE06's, mostly for Si, Ge and GaN, and no gate oxide or silicon nitride was checked.", "levels": "Passed in HSE06 and DD-r²SCAN, and missed in the other two. 55 of 57 were found, and missed by 0.13 eV on average (10% of the gap), and by up to 0.67. DD-r²SCAN's missed by 0.13, HISS's by 0.18 and r²SCAN's by 0.28. Differences within a host missed by 0.14 eV, which is 90% of their mean size, though those over 0.2 eV had the right sign in 93% of pairs. The only three in oxides (Ga₂O₃ and ZnO) were all about 0.4 eV too shallow (34 to 71% of their depth). HSE06's gaps of GaN and AlN are 8% too narrow, and the other hybrids' 5 to 16% too wide. Oxides' gaps may be further off.", "relaxation_energies": "Missed. 20 were too large by 0.17 eV on average (53% of the measured mean), as an offset and not a factor, and the other hybrids' were larger still. In GaN about 0.07 eV of that comes from how the measured ones are defined. Changes within a host were good to 28%, and those over 0.1 eV had the right sign in 96% of pairs. Ten phonon energies were 37% too low, largely as they leave out the ions beyond the cell.", "light": "Missed. All 16 energies were too low, by 0.45 eV on average (17%; DD-r²SCAN's missed by 12% and HISS's by 11%) and by up to 1.3 in ZnO, though changes over 0.2 eV within a host all had the right sign. Ten widths in GaN were within 11% on average, but their order was unreliable.", "cross_sections": "Missed badly. 30 of 44 got a value. The 16 that release under three times their relaxation energy were off by a median factor of 10, and by up to 10⁵. The other 14 were off by a median factor of about 6,000, and by up to 10¹⁰ or more, nearly all too low, as were all 7 at attractive centres.", "barriers": "Missed. The cross-sections' own had a value for only 11, which missed by 0.02 eV on average, or as much as their size. Of the 16 classical barriers on the curves, 8 were under 0.1 eV, and the rest were 0.12 to 2.3 eV. So a high barrier or a small cross-section here doesn't show that the real capture is slow."}, "known_error": "A random sample, of 69 levels of 25 defects, was repeated in HSE06 in a cell about twice as large, at one k-point. In gaps over 2 eV the levels moved by 0.3% of the gap on average, the relaxation energies by 1.5% of their mean and the barriers by 5% of theirs. In narrower gaps those were 1.3%, 7% and 27%, the last mostly in a few cases. Cross-sections typically moved under twofold, but at worst by over 10⁵ (in Ge). By the later, fuller set of those repeats, about one in nine distances between the minima, and one in seven Huang–Rhys factors, moved by 10% or more. Searching 26 crossings in all coordinates changed their barriers by about 20% of their mean, and lowered 5 by over 0.1 eV. In a small cell, VASP's HSE06 repeated 172 sums of the two relaxation energies to 0.3% of their mean in the wider gaps, and to 0.5% in the narrower. In one more it ended in another electronic state, and was 55% higher. A barrier that rests on an extended curve is rough. Searching 47 defects again, with three times the random moves, found a state that was over 0.1 eV lower at 5 of their 154 stable charges (3%), all in oxides.", "definitions": "Q is the mass-weighted distance along the straight line from the higher charge's minimum (x = 0) to the lower's (x = 1). A charge's relaxation energy is its energy at the other's structure above its own minimum. Its phonon energy is from the cell's curvature along Q about that minimum, and its Huang–Rhys factor counts the phonons in its relaxation. A barrier on the curves is the least classical energy at which the two states meet, with the carrier at its band's edge. Tunnelling or a crossing off the line can make a real activation energy far lower, and a repulsive centre's field adds to it. Marcus's is (released − λ)²/4λ, for the mean relaxation energy λ, where the two are within twofold. A capture is inverted if it releases more than the final charge's relaxation energy. Light's energies are vertical ones, between the level and that band's edge. They're given where they lie in the gap and both charges keep the carrier on the defect, and don't show that it glows. A width is at half height, for a Gaussian. It takes one vibration along the line for all those in the cell, and so is narrower than they would give wherever soft and stiff ones both take part. A cross-section is for direct capture by many phonons alone, into one final structure, and is the coefficient over √(3kT/m), with the density-of-states mass. It leaves out capture through excited or hydrogen-like states, other vibrations, Auger capture and light, so a real one can be far larger. The carrier is taken to be in its band, though many oxides trap holes by themselves. A host's atom between the sites, with an empty site beside it, has sometimes just swung aside by about 1 Å, with its bonds whole. A small v is a vacancy.", "notes_with_values_in_HSE06_unless_they_name_another_method": ["Some of these results are doubtful; see the notes after them."], "band_gap_eV": {"HSE06": 8.11, "DD-r²SCAN": 10.15, "HISS": 9.45, "r²SCAN": 7.15}, "level_above_valence_band_eV": {"HSE06": 6.62, "DD-r²SCAN": 7.98, "HISS": 7.57, "r²SCAN": 5.81}, "distance_between_the_minima_u½Å": {"HSE06": 6.42, "DD-r²SCAN": 5.76, "HISS": 5.81, "r²SCAN": 6.26}, "longest_move_of_an_atom_Å": {"HSE06": 0.59, "DD-r²SCAN": 0.53, "HISS": 0.53, "r²SCAN": 0.58}, "part_of_each_relaxation_energy_from_ions_beyond_the_cell_eV": 0.39, "states": [{"charge": -2, "net_spin_μB": 1, "structure_in_HSE06": "One Pd lies on a 6-fold site of Al, with 6 O at 2.06 to 2.45 Å.", "relaxation_energy_eV": {"HSE06": 1.57, "DD-r²SCAN": 1.58, "HISS": 1.58, "r²SCAN": 1.55}, "phonon_energy_meV": {"HSE06": 19, "DD-r²SCAN": 21, "HISS": 20, "r²SCAN": 19}, "Huang_Rhys_factor": {"HSE06": 65.0, "DD-r²SCAN": 61.0, "HISS": 62.0, "r²SCAN": 64.0}}, {"charge": -3, "net_spin_μB": 0, "structure_in_HSE06": "One Pd lies 0.88 Å from a 6-fold site of Al, with 3 O at 2.10 Å.", "relaxation_energy_eV": {"HSE06": 1.79, "DD-r²SCAN": 1.76, "HISS": 1.79, "r²SCAN": 1.73}, "phonon_energy_meV": {"HSE06": 18, "DD-r²SCAN": 19, "HISS": 19, "r²SCAN": 18}, "Huang_Rhys_factor": {"HSE06": 81.0, "DD-r²SCAN": 76.0, "HISS": 77.0, "r²SCAN": 77.0}}], "electron_capture": {"reaction": "Pd_Al(-2) + e⁻ → Pd_Al(-3)", "centre": "repulsive", "energy_released_eV": {"HSE06": 1.49, "DD-r²SCAN": 2.17, "HISS": 1.88, "r²SCAN": 1.34}, "barrier_on_the_curves_eV": {"HSE06": 0.01, "DD-r²SCAN": 0.03, "HISS": 0.0, "r²SCAN": 0.03}, "Marcus's_barrier_eV": {"HSE06": 0.01, "DD-r²SCAN": 0.04, "HISS": 0.01, "r²SCAN": 0.01}, "emitted_light_eV": {"DD-r²SCAN": 0.41, "HISS": 0.09}, "absorbed_light_that_frees_the_carrier_eV": {"HSE06": 3.06, "DD-r²SCAN": 3.75, "HISS": 3.45, "r²SCAN": 2.9}, "doubts_on_the_cross_section": "The coupling along the line is very weak, as it is where symmetry forbids it, so other vibrations, or a band just past the edge, may carry the capture. The coupling was taken at a minimum beyond the stretch over which the curves follow one orbital, so it may be another orbital's. The coupling is that of one of several orbitals of nearly the same energy, so the carrier's own may differ.", "direct_multiphonon_cross_section_at_300_K_cm²": {"HSE06": 2.3e-21, "DD-r²SCAN": 1.5e-21, "HISS": 2.9e-21, "r²SCAN": 1.6e-21}, "its_range_among_the_hybrids_in_decades": 0.3, "in_HSE06": {"coupling_eV_per_u½Å": 0.0006, "coupling_taken_at": "Pd_Al(-3)", "Sommerfeld_factor_at_300_K": 0.00023, "coefficient_at_300_K_cm³_per_s": 4.4e-14, "cross_section_cm²": {"150 K": 1.9e-22, "450 K": 6.9e-21}, "its_activation_energy_near_300_K_eV": 0.08}}, "hole_capture": {"reaction": "Pd_Al(-3) + h⁺ → Pd_Al(-2)", "centre": "attractive", "energy_released_eV": {"HSE06": 6.62, "DD-r²SCAN": 7.98, "HISS": 7.57, "r²SCAN": 5.81}, "barrier_rests_on_an_extended_curve_in": "HSE06, DD-r²SCAN, HISS and r²SCAN", "barrier_on_the_curves_eV": {"HSE06": "over 2.5", "DD-r²SCAN": "over 2.5", "HISS": "over 2.5", "r²SCAN": "over 2.5"}, "Marcus's_barrier_eV": {"HSE06": "over 2.5", "DD-r²SCAN": "over 2.5", "HISS": "over 2.5", "r²SCAN": "over 2.5"}, "emitted_light_eV": {"HSE06": 5.06, "DD-r²SCAN": 6.4, "HISS": 5.99, "r²SCAN": 4.25}, "its_width_at_0_K_eV": {"DD-r²SCAN": 0.57, "HISS": 0.57, "r²SCAN": 0.56}, "absorbed_light_that_frees_the_carrier_eV": {"DD-r²SCAN": 9.74, "HISS": 9.35}, "doubts_on_the_cross_section": "In HSE06 the capture releases over three times its relaxation energy, where one vibration gives far too little, and other routes usually take over. The coupling along the line is very weak, as it is where symmetry forbids it, so other vibrations, or a band just past the edge, may carry the capture. An attractive centre often captures much faster through its hydrogen-like states.", "direct_multiphonon_cross_section_at_300_K_cm²": {"HSE06": "under 1e-24", "DD-r²SCAN": "under 1e-24", "HISS": "under 1e-24", "r²SCAN": "under 1e-24"}, "in_HSE06": {"coupling_eV_per_u½Å": 0.0036, "coupling_taken_at": "Pd_Al(-2)", "Sommerfeld_factor_at_300_K": 46.0}}, "agreement_between_methods": {"the_level_lies": {"in the gap's upper half": "HSE06, DD-r²SCAN, HISS and r²SCAN"}, "the_lower_barrier_on_the_curves_is": {"the electron's": "HSE06, DD-r²SCAN, HISS and r²SCAN"}, "the_electron's_capture_is": {"not inverted": "HSE06 and r²SCAN", "inverted": "DD-r²SCAN and HISS"}, "the_hole's_capture_is": {"inverted": "HSE06, DD-r²SCAN, HISS and r²SCAN"}, "range_of_λ_among_the_hybrids_as_percent_of_its_mean": 1}, "atoms_in_HSE06": {"orbital_that_takes_the_carrier": "By Löwdin's projections at x = 0.4 and one k-point, which can make like atoms differ, it has 79% on Pd1 (mostly d) and 6% on O1 (mostly p), and 0% on the half of the atoms that is furthest from the defect.", "bonds_and_near_distances_that_change_most_Å_from_-2_to_-3": ["O4–Pd1 2.315 → 2.836", "O5–Pd1 2.361 → 2.835", "O6–Pd1 2.450 → 2.836", "Al2–O7 2.065 → 2.195", "O9–Al3 2.103 → 2.196", "O8–Al1 2.105 → 2.196"], "columns": "atom | place at x = 0, in Å from the defect's middle | move to x = 1, in Å | moments at x = 0 and 1, in μB | Bader charges likewise", "nearest_atoms": ["Pd1 | 0.00 0.00 0.00 | 0.00 0.01 0.59 | 0.78 0.00 | 0.56 -0.04", "O1 | 0.85 1.77 0.64 | 0.08 0.12 -0.07 | 0.06 0.00 | -1.63 -1.67", "O2 | -1.99 -0.11 0.63 | -0.10 -0.02 -0.07 | 0.04 0.00 | -1.64 -1.67", "O3 | 1.16 -1.70 0.61 | 0.01 -0.04 -0.05 | 0.00 0.00 | -1.67 -1.67", "O4 | -0.81 -1.32 -1.72 | 0.02 -0.02 -0.05 | 0.05 0.00 | -1.67 -1.71", "O5 | 1.58 -0.03 -1.75 | -0.01 0.03 -0.02 | 0.03 0.00 | -1.68 -1.71", "O6 | -0.75 1.44 -1.84 | -0.02 -0.07 0.06 | 0.00 0.00 | -1.70 -1.71", "Al1 | -0.01 2.68 -0.78 | 0.00 -0.04 -0.03 | 0.00 0.00 | 2.59 2.59", "Al2 | -2.35 -1.33 -0.76 | 0.08 0.01 -0.04 | 0.00 0.00 | 2.59 2.59", "Al3 | 2.34 -1.34 -0.77 | -0.05 0.05 -0.03 | 0.00 0.00 | 2.59 2.59", "O7 | -3.93 -1.43 0.56 | -0.05 -0.03 0.01 | 0.00 0.00 | -1.72 -1.72", "O8 | 0.72 4.12 0.57 | 0.00 0.06 0.00 | 0.00 0.00 | -1.72 -1.72", "O9 | 3.25 -2.69 0.56 | 0.01 -0.01 0.01 | 0.00 0.00 | -1.72 -1.72"]}, "curves_in_HSE06": {"columns": "x | Q in u½Å | the cell's energy in eV above its own minimum, of Pd_Al(-2) | of Pd_Al(-3). Brackets mark a point that the curve leaves out, as one charge's electrons are changing their state there or before it, and a dash one that wasn't obtained.", "points": ["-0.95 | -6.11 | 2.629 | (5.568)", "-0.74 | -4.72 | 1.430 | 4.282", "-0.52 | -3.32 | 0.636 | 3.241", "-0.31 | -1.97 | 0.200 | 2.392", "0.00 | 0.00 | 0.000 | 1.392", "0.20 | 1.28 | 0.063 | 0.900", "0.40 | 2.57 | 0.226 | 0.517", "0.60 | 3.85 | 0.467 | 0.236", "0.80 | 5.13 | 0.780 | 0.061", "1.00 | 6.42 | (1.172) | 0.000", "1.30 | 8.37 | (1.912) | 0.159", "1.58 | 10.16 | – | 0.636", "1.84 | 11.80 | – | 1.450", "2.08 | 13.31 | – | 2.670"]}, "host_crystal": {"primitive_cell_Å": ["-4.7596 0.0000 0.0000", "2.3798 -4.1219 0.0000", "-2.3798 1.3740 4.3321"], "supercell_matrix": [[-2, -3, -1], [0, 2, -1], [3, 0, -1]], "nearest_image_Å": 12.7, "means_over_directions_in_r²SCAN": {"optical_permittivity": 3.1, "static_permittivity": 10.1, "mean_longitudinal_optical_phonon_meV": 108}, "masses_of_one_band_and_valley_in_HSE06": {"electron": {"density_of_states": 0.38, "harmonic_mean": 0.38}, "hole": {"density_of_states": 2.1, "harmonic_mean": 0.9}}}, "notes_on_the_results": {"notes_with_values_in_HSE06_unless_they_name_another_method": ["In HSE06 the carrier changes its orbital on the defect between the minima. The curves keep to one orbital, so barriers beyond that change are less sure."]}, "run_times": ["HSE06 relaxation and search for lower electronic states in our DFT code, 2 runs (190 atoms): 16 to 33 s each on one H200.", "HSE06 relaxation and search for lower electronic states in our DFT code (190 atoms): 34 s on one H100.", "HSE06 in our DFT code: both charges' relaxations, the points of both curves, and the searches for lower electronic states (190 atoms): 186 s on one H200.", "HSE06 relaxation of the perfect supercell, and band edges in the primitive cell, in our DFT code (190 atoms): 22 s on one H200.", "HSE06 electron–phonon couplings with the band edges in our DFT code (190 atoms): 101 s on one H200.", "DD-r²SCAN in our DFT code: both charges' relaxations, the points of both curves, and the searches for lower electronic states (190 atoms): 246 s on one H200.", "DD-r²SCAN relaxation of the perfect supercell, and band edges in the primitive cell, in our DFT code (190 atoms): 14 s on one H200.", "HISS in our DFT code: both charges' relaxations, the points of both curves, and the searches for lower electronic states (190 atoms): 219 s on one H200.", "HISS relaxation of the perfect supercell, and band edges in the primitive cell, in our DFT code (190 atoms): 28 s on one H200.", "r²SCAN in our DFT code: both charges' relaxations, the points of both curves, and the searches for lower electronic states (190 atoms): 698 s on 32 vCPUs (AMD EPYC).", "r²SCAN relaxation of the perfect supercell, and band edges in the primitive cell, in our DFT code (190 atoms): 12 s on 32 vCPUs (AMD EPYC)."]}